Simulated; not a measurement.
{"title": "A matched pair for the selective deposition of HfO₂: HfCp₂Me₂, with no inhibitor, on Cu(111) and on Ta₂O₅", "precursor": "HfCp₂Me₂ [bis(cyclopentadienyl)dimethylhafnium]", "series": ["Selective deposition: each precursor, with no inhibitor, on two surfaces. The first is bare Cu(111), and the second is amorphous Ta₂O₅ with 4.7 OH per nm²", "Selective deposition: HfCp₂Me₂ [bis(cyclopentadienyl)dimethylhafnium], with no inhibitor, on two surfaces. The first is bare Cu(111), and the second is each member in turn"], "method": "Plane-wave PAW DFT, on periodic slabs. Learned potentials quenched any glass and proposed the poses and paths, and r²SCAN+rVV10 refined the lowest, so it gives the structures, bond lengths and charges. The other functionals' energies are single points on those structures, with hybrids only where the slab has a gap. A lower pose or path may exist, and only a few sorts of first reaction were searched.", "known_errors": "Such calculations failed our test of whether they predict a measured selectivity. A kinetic rule, which we fixed beforehand, turned their energies into a call of growth on one surface, on the other, or with no selectivity. It was right for 22 of 50 published cases (44%), where always saying “no selectivity” is right for 25. Of the 25 selective cases it got 6 and had 3 backwards, and it called 9 of the other 25 selective. Where all the functionals agreed it was right for 19 of 38. On 24 further cases it got 11, as does that same guess. This tests the slabs, the energies and that rule together, and says nothing of any one energy's accuracy. The simpler comparisons of rates that are given here weren't tested themselves, and neither they nor the methods' agreement should be read as a forecast of whether or where a film grows. Each surface is one small, ideal patch, which is taken to stay as it is. A rate is that of the most reactive site that was found, however scarce, so a face with few such sites can seem as reactive as one with many. Steps, grain boundaries, dirt, later reactions, the precursor's decomposition in the gas and the growth of nuclei are left out, so a ratio of first steps' rates isn't a film's selectivity. This method's transition states missed our check against measurements: r²SCAN+rVV10 put 18 of 19, mostly of small molecules on silicon and metals, lower against the gas than experiments do, and was off by 0.38 eV on average (76% of their mean size, or 3.7 decades in a rate at 250 °C), and rev-vdW-DF2 by 0.30 eV (59%). A second check judged r²SCAN+rVV10's mean errors by pass marks that we fixed beforehand. Its measurements are mostly of small molecules, and its desorptions mostly of weakly bound ones, near 200 K. The 55 free-energy barriers to desorption from metals were 22% off, mostly too high, which passes, but is no better than guessing one value for all (rev-vdW-DF2 was 30% off, mostly too low, and misses). Without Au and Ag r²SCAN+rVV10's error is 32%, which would miss. The 31 on bare oxides and graphite were 18% off, which passes (rev-vdW-DF2 was 29% off, and misses). The 20 prefactors of desorption were 1.5 decades off, mostly too high, which only just passes, but is no better than guessing one value for all. The 16 free-energy barriers to a first reaction on metals were 26% off, mostly too low, which misses (rev-vdW-DF2 was 26% off, mostly too low, and misses). The 14 free-energy barriers to a layer's decomposition on metals were 51% off, mostly too high, which misses, and is no better than guessing one value for all (rev-vdW-DF2 was 50% off, and misses). The worst was four times too high, in a perfect layer that left its fragments no free site, and 3 more layers gave no value. The 10 chances that a precursor reacts at a collision were 4.2 decades off, too high in 8, which misses, and is no better than guessing one value for all (rev-vdW-DF2 was 4.0 decades off, too high in 8, and misses). About half of those references are our estimates from the dose that saturates a face, whereas the calculation is for its best site. The 12 chances that H₂ or CH₄ reacts at a collision with a metal were 1.6 decades off, too high in 12, which passes (rev-vdW-DF2 was 1.0 decades off, too high in 10, and passes). The 43 full layers' densities were 27% off, which misses. On metals the outcome was right for 42 of 43 molecules that react on heating, and 18 of 27 that leave whole, which misses. Another 5 of its slowest cases hadn't ended. No rate was checked for a precursor of Mo, Ru or Hf, on a native oxide, or for any precursor on a layer. The Ta₂O₅ slab isn't in its lowest form. The values here count from the slab as it was prepared, unless they say otherwise.", "definitions": "Energies are electronic ones, in eV, with no zero-point term. A binding energy, a top and a reaction energy count from the surface and the molecule apart, and are negative where they lie lower. A reaction's top is its highest saddle, or what stands in for one, and its products may lie higher still. Its barrier is that top above the whole molecule's bound state, as it's given. No barrier was searched between that state and the gas or a path's start, so the desorption barrier is taken as the binding's size. A reaction's values are those of the site where its path was followed, and its product may lie lower at another. A table of the fastest reaction's rates takes each method's own fastest at each temperature. A star marks what is bound to the surface, and ·H a molecule or ligand that has taken up a hydrogen.", "rates": {"about": "Rates are by transition-state theory, from each named method's energies on r²SCAN+rVV10's structures, with a value for each temperature. The spread is the range of the methods' logarithms. rev-vdW-DF2 and optB88-vdW are close kin, so their agreement shows little. Gases are ideal, with their translation, rigid rotation, symmetry number and spin. Calculated vibrations are r²SCAN+rVV10's harmonic ones, of the whole molecule and of the surface's light atoms that it engages. A small imaginary one counts as real, and any under 50 cm⁻¹ is raised to that. Estimated vibrations come from a rule of ours, which turns a gas's rigid motions into soft vibrations and is fitted to calculated ones, so their prefactors are only typical ones. On 919 calculated states, most of them outside that fit, it misses the free energy's thermal part by 12% on average (about 13-fold in a rate at 280 °C), and by far more with bulky ligands, so it's shifted to match a like calculated state where there is one. Every site is taken to cover 0.2 nm², to match the calculated one, to ignore its neighbours and to trap each molecule that strikes it while it's empty. Desorption follows from that by detailed balance. “At once” marks a constant over kT/h, about 10¹³ s⁻¹, where this theory fails and no spread is given. A reaction's rate is how fast an unreacted site is converted for good, if that were its only reaction. A product can fall back until its by-product leaves, or until a further step uses it up, which is assumed to take a second. Only the time that a site spends unreacted is counted, so a rate can exceed that step's. An H atom that splits off an arriving molecule on a metal is assumed not to return. The rate includes the wait for a molecule, so it can't exceed the collisions, and methods that all reach that limit may still differ on the barrier. Tunnelling, other conformers and a weakly bound molecule's free gliding are left out, so the spread isn't the whole error. These are single steps on an ideal face, and not rates of growth.", "celsius": [150, 250, 350], "pressures_Pa": {"precursor": 10}}, "surfaces": {"Cu(111)": {"is": "bare Cu(111)", "work_function_eV": {"r²SCAN+rVV10": 4.93}}, "Ta₂O₅": {"is": "amorphous Ta₂O₅ with 4.7 OH per nm²", "note": "This is one patch of 1.3 nm² of one glass, whose sites differ from each other and from other patches'.", "slab's_band_edges_from_the_vacuum_eV": {"r²SCAN+rVV10": {"highest_filled": -6.63, "lowest_empty": -2.87}, "HSE06-D3(BJ)": {"highest_filled": -7.41, "lowest_empty": -2.54}}}}, "precursor_on_the_clean_surfaces": {"Cu(111)": {"cell": "0.88 nm², 64 atoms before the gas, 4×4 k-points and 510 eV", "whole_molecule": {"held_by": "no bond or hydrogen bond, going by distances", "shortest_distances_Å": {"its H to the face's Cu": 1.99}, "bader_charge_of_the_bound_molecule_e": 0.03, "binding_energy_eV": {"r²SCAN+rVV10": -0.93, "rev-vdW-DF2": -0.69, "optB88-vdW": -0.87, "spread": "0.24 eV (26%)"}, "vibrations": "calculated", "desorption": {"log10_prefactor_per_second_at_250_C": 17.3, "log10_rate_constant_per_second": {"r²SCAN+rVV10": [7.1, 9.0, 10.4], "rev-vdW-DF2": [9.9, 11.3, 12.3], "optB88-vdW": [7.8, 9.7, 10.9], "spread": [2.8, 2.3, 1.9]}}}, "fastest_reaction_by_r²SCAN+rVV10_at_250_C": {"equation": "HfCp₂Me₂ → C₁₂H₁₅Hf* + H*, by C–H scission", "doubts": ["Some of these results are doubtful; see the notes after them."], "sort": "scission of one of its C–H bonds", "lengths_at_its_top_Å": {"C–H, parting": 1.7}, "bader_charge_of_the_gas's_atoms_at_its_end_e": -0.74, "barrier_eV": {"r²SCAN+rVV10": 1.18, "rev-vdW-DF2": 1.3, "optB88-vdW": 1.38, "spread": "0.20 eV (17%)"}, "top_eV": {"r²SCAN+rVV10": 0.25, "rev-vdW-DF2": 0.61, "optB88-vdW": 0.52, "spread": "0.36 eV (144%)"}, "reaction_energy_eV": {"r²SCAN+rVV10": -0.82, "rev-vdW-DF2": -0.26, "optB88-vdW": -0.34, "spread": "0.56 eV (68%)"}, "vibrations": "calculated", "log10_prefactor_per_second_at_250_C": 12.9, "notes_on_the_results": {"doubts": ["By r²SCAN+rVV10 at 250 °C its H could return within a second, so its rate holds only if that H is carried off.", "Its reaction energy is that of a lower form of the product, to which no way was calculated."]}}, "log10_rate_of_the_fastest_reaction_per_site_per_second": {"r²SCAN+rVV10": [-2.2, -1.9, -1.6], "rev-vdW-DF2": [-6.4, -5.3, -4.5], "optB88-vdW": [-5.3, -4.4, -3.8], "spread": [4.2, 3.4, 2.9]}, "other_reactions": [{"equation": "HfCp₂Me₂ → HfC₁₁H₁₃* + CH₃*", "doubts": ["Some of these results are doubtful; see the notes after them."], "r²SCAN+rVV10": {"top_eV": -0.33, "reaction_energy_eV": -0.92}, "notes_on_the_results": {"doubts": ["Its top is a constrained structure, and no saddle.", "At 250 °C its product mostly falls back.", "On its path the molecule comes near its periodic image, so the values include that contact."]}}, {"equation": "HfCp₂Me₂ → Hf(C₅H₅)₂Me* + Me*", "doubts": ["Its top is the highest structure on the lowest way through all that DFT's search calculated, and may be no true saddle.", "Some of these results are doubtful; see the notes after them."], "r²SCAN+rVV10": {"top_eV": -0.36, "reaction_energy_eV": -0.95}, "notes_on_the_results": {"doubts": ["At 250 °C its product mostly falls back.", "Its top has no imaginary vibration among the atoms that were moved, so it's very flat, or needs more of the face to move."]}}, {"equation": "HfCp₂Me₂ → Hf(C₅H₅)Me₂* + C₅H₅*", "doubts": ["Some of these results are doubtful; see the notes after them."], "r²SCAN+rVV10": {"top_eV": 0.23, "reaction_energy_eV": -0.96}, "notes_on_the_results": {"doubts": ["At 250 °C its product mostly falls back.", "On its path the molecule comes near its periodic image, so the values include that contact."]}}]}, "Ta₂O₅": {"cell": "1.27 nm², 102 atoms before the gas, 1×1 k-points and 540 eV", "whole_molecule": {"held_by": "1 bond between its C and the face's Ta", "shortest_distances_Å": {"its C to the face's Ta": 2.73}, "bader_charge_of_the_bound_molecule_e": 0.13, "binding_energy_eV": {"r²SCAN+rVV10": -1.39, "rev-vdW-DF2": -1.15, "optB88-vdW": -1.49, "HSE06-D3(BJ)": -1.58, "ωB97M-V": -1.47, "spread": "0.43 eV (31%)"}, "vibrations": "calculated", "desorption": {"log10_prefactor_per_second_at_250_C": 18.7, "log10_rate_constant_per_second": {"r²SCAN+rVV10": [3.7, 6.6, 8.5], "rev-vdW-DF2": [6.5, 8.9, 10.4], "optB88-vdW": [2.6, 5.7, 7.7], "HSE06-D3(BJ)": [1.4, 4.7, 7.0], "ωB97M-V": [2.7, 5.8, 7.8], "spread": [5.1, 4.2, 3.4]}}}, "fastest_reaction_by_r²SCAN+rVV10_at_250_C": {"equation": "O–H* + HfCp₂Me₂ → O–Hf(C₅H₅)₂Me* + CH₄", "doubts": ["Some of these results are doubtful; see the notes after them."], "sort": "exchange of its Me with the face's O–H", "lengths_at_its_top_Å": {"O–H, parting": 1.19, "Hf–C, parting": 2.36, "H–C, forming": 1.43, "Hf–O, forming": 3.43}, "barrier_eV": {"r²SCAN+rVV10": 0.43, "rev-vdW-DF2": 0.36, "optB88-vdW": 0.41, "HSE06-D3(BJ)": 0.46, "ωB97M-V": 0.58, "spread": "0.22 eV (51%)"}, "top_eV": {"r²SCAN+rVV10": -0.95, "rev-vdW-DF2": -0.8, "optB88-vdW": -1.07, "HSE06-D3(BJ)": -1.12, "ωB97M-V": -0.89, "spread": "0.32 eV (34%)"}, "reaction_energy_with_the_by_product_in_the_gas_eV": {"r²SCAN+rVV10": -2.94, "rev-vdW-DF2": -2.75, "optB88-vdW": -3.01, "HSE06-D3(BJ)": -3.11, "ωB97M-V": -2.99, "spread": "0.36 eV (12%)"}, "desorption_barrier_of_the_by_product_eV": {"r²SCAN+rVV10": 0.24, "rev-vdW-DF2": 0.2, "optB88-vdW": 0.3, "HSE06-D3(BJ)": 0.26, "ωB97M-V": 0.25, "spread": "0.10 eV (42%)"}, "vibrations": "calculated", "log10_prefactor_per_second_at_250_C": 12.5, "notes_on_the_results": {"doubts": ["One of its bonds parts where no saddle was located, so its saddle is that of another stage."]}}, "log10_rate_of_the_fastest_reaction_per_site_per_second": {"r²SCAN+rVV10": [4.1, 4.1, 4.0], "rev-vdW-DF2": [4.1, 4.1, 3.8], "optB88-vdW": [4.1, 4.1, 4.1], "HSE06-D3(BJ)": [4.1, 4.1, 4.1], "ωB97M-V": [4.1, 4.1, 4.0], "spread": [0.0, 0.0, 0.3]}, "other_reactions": [{"equation": "HfCp₂Me₂ → Hf(C₅H₅)₂Me* + Me*", "r²SCAN+rVV10": {"top_eV": -0.6, "reaction_energy_eV": -1.55}, "notes_on_the_results": {"doubts": ["At 250 °C its product mostly falls back."]}}, {"equation": "O–H* + HfCp₂Me₂ → O–Hf(C₅H₅)Me₂* + CpH", "r²SCAN+rVV10": {"top_eV": 0.03, "reaction_energy_with_the_by_product_in_the_gas_eV": -0.52, "the_same_with_the_product_settled_to_a_lower_form_which_the_rates_do_not_use_eV": -0.64}}]}}, "comparison": {"about": "These are calculated steps on ideal slabs, and no forecast of whether or where a film grows, even where the methods agree. A rule that we built on such steps called 22 of 50 published cases of selective deposition rightly (44%), where always saying “no selectivity” gets 25. What follows comes from the same states as the rates above. The precursor's uptake is how often an empty site gains it for at least a second. Where the bound molecule stays that long, every collision is assumed to count, less any that a calculated saddle before that state turns back. Otherwise it's the collisions times the chance of its likeliest reaction that leaves its central atom there. It has a range where a product can fall back or carry that atom off, or where the whole molecule, if it ignored its neighbours, would fill most sites but leaves within a second, as the further step that uses that state up takes a second or no time. Where r²SCAN+rVV10 has a by-product leave within that second, its calculated exit is the further step, and gives no range.", "log10_of_the_precursor's_uptake_on_Cu(111)_over_that_on_Ta₂O₅": {"r²SCAN+rVV10": ["-6.3 to -2.3", "-6.0 to -3.0", "-5.7 to -3.4"], "rev-vdW-DF2": ["-10.5 to -6.8", "-9.4 to -6.6", "-8.3 to -6.2"], "optB88-vdW": ["-9.4 to -5.5", "-8.5 to -5.6", "-7.8 to -5.6"], "spread": [4.5, 3.6, 2.8]}, "at_250_C": "By r²SCAN+rVV10, on Cu(111) the precursor is taken up by reacting (HfCp₂Me₂ → C₁₂H₁₅Hf* + H*, by C–H scission), at about 10^-2 s⁻¹, or at very roughly 10^1 s⁻¹ if the product of another path (HfCp₂Me₂ → Hf(C₅H₅)₂Me* + Me*), which can fall back, is used up at once. On Cu(111) that holds only if the H that it loses doesn't return, which is unlikely unless it reacts further, as the step is uphill in free energy even with that H gone as H₂. On Ta₂O₅ the precursor is taken up by reacting (O–H* + HfCp₂Me₂ → O–Hf(C₅H₅)₂Me* + CH₄), at about 10^4 s⁻¹. On Ta₂O₅ part of that reaction's way has no calculated top, so the rate may be too high. Its calculated uptake is at least tenfold faster on Ta₂O₅ by all 3 methods."}, "run_times": {"about": "Measured hours of all the calculations that this pair draws on, most of which other records share. A card is a GPU.", "programs": ["dft", "dft", "PET-MAD-S 1.6.0", "dft-python", "simple-dftd3 1.7"], "r²SCAN+rVV10": {"core_hours": 1444.4}, "rev-vdW-DF2": {"core_hours": 78.58}, "optB88-vdW": {"core_hours": 76.51}, "HSE06-D3(BJ)": {"core_hours": 82.11, "card_hours": 0.01}, "ωB97M-V": {"core_hours": 193.13, "card_hours": 0.02}, "searches, and other runs": {"core_hours": 452.32, "card_hours": 0.13}}}